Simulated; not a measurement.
{"material": "amorphous P₀.₈Ta₀.₂O₂.₅ on GaN", "family": "amorphous insulators on GaN and silicon carbide", "design": {"channel": "GaN", "host": "P", "guest": "Ta", "share": 0.2, "nitrogen": 0}, "what": "one periodic stack of amorphous P₀.₈Ta₀.₂O₂.₅ and GaN(0001), with two interfaces", "formula": "Ga120Ta6H18N120O84P24", "method": "Quenched from the melt with the learned potential PET-MAD, and partly relaxed in r²SCAN with the channel's inner planes held. The barriers use this stack's line-up, HSE06 edges for the channel, and dielectric-dependent PBE0 edges for the vibrating glass. The channel is two mirrored halves, whose backs are capped with hydrogen and face each other across a gap.", "check_against_measurements": {"summary": "Barriers for holes were compared with 18 photoemission values from three groups, mostly of simple oxides on GaN. A change of insulator within one group's values was 0.63 eV off, against 1.03 eV for predicting no change, but among the metal oxides alone it was hardly better than predicting no change. Barriers for electrons failed the same check (1.6 eV off, no better than no change), and oxynitrides, the interface's own dipole and the other properties are unchecked.", "properties": {"barrier for holes": {"bar": "missed, with an error in a change of 0.63 eV, where 0.5 was allowed and predicting no change gives 1.03", "least_change_taken_as_resolved": "0.65 eV"}}, "failed": {"barrier for electrons": "an error in a change of 1.63 eV, against a bar of 0.50 and 1.60 for predicting no change"}}, "known_limit": "Against 12 measured cases on GaN and SiC, ten of this method's conduction edges were within about 0.8 eV, as often high as low. MgO's was about 3 eV too low, and that of an oxide of Al and Ti 1.5 eV too high. So a change in the barrier for electrons between insulators was no better than predicting none.", "caveats": ["By our own rule, a cell is partly crystallised if its cations' strongest Bragg peak is over half a perfect crystal's. Glassy ones have 0.15 to 0.4 of it, and some lie between.", "The hybrid's gaps of these glasses can miss those of real films by about 2 eV either way. Silica's is 9.9 eV against a measured 8.9 (Afanas'ev and Stesmans, 2000), and MgO's barriers on GaN are 2.3 eV for holes and 0.1 for electrons, against a measured 1.2 and 2.8 (Supardan and colleagues, 2019)."], "quench_ps": 13.8, "partly_crystallised": false, "strongest_bragg_peak_of_the_cations": 0.311, "barriers_ev": {"electrons": 3.911, "holes": 0.301}, "r2scan_gap_at_one_k_point_ev": 0.93, "largest_force_left_ev_angstrom": 0.083, "structure_from_learned_potential": {"lattice_angstrom": [[9.567, 5.524, 0.0], [-9.567, 5.524, 0.0], [0.0, 0.0, 48.694]], "sites_fractional": [["Ga", 0.0005, 0.5028, 0.5764], ["Ga", 0.1706, 0.838, 0.5767], ["Ga", 0.0029, 0.0065, 0.5744], ["Ga", 0.1727, 0.3407, 0.5744], ["Ga", 0.3389, 0.6737, 0.5759], ["Ga", 0.3326, 0.1707, 0.5759], ["Ga", 0.5071, 0.507, 0.5741], ["Ga", 0.6669, 0.8376, 0.5736], ["Ga", 0.5059, 0.0043, 0.575], ["Ga", 0.6589, 0.328, 0.5767], ["Ga", 0.8346, 0.6745, 0.5738], ["Ga", 0.8392, 0.1764, 0.5774], ["N", 0.1675, 0.6693, 0.5641], ["N", 0.3372, 0.0052, 0.5639], ["N", 0.1698, 0.173, 0.5618], ["N", 0.3399, 0.5081, 0.5627], ["N", 0.5003, 0.8377, 0.5609], ["N", 0.4976, 0.3347, 0.5625], ["N", 0.6689, 0.6735, 0.5606], ["N", 0.836, 0.0077, 0.5637], ["N", 0.6726, 0.1697, 0.5626], ["N", 0.8295, 0.5, 0.5648], ["N", 0.0053, 0.8396, 0.5629], ["N", 0.0044, 0.3389, 0.5629], ["Ga", 0.167, 0.667, 0.5233], ["Ga", 0.334, 0.0007, 0.5231], ["Ga", 0.1677, 0.1678, 0.5222], ["Ga", 0.3346, 0.5016, 0.5226], ["Ga", 0.4996, 0.8337, 0.5219], ["Ga", 0.4995, 0.333, 0.5226], ["Ga", 0.6665, 0.6675, 0.5215], ["Ga", 0.8336, 0.0016, 0.5229], ["Ga", 0.6677, 0.1668, 0.5227], ["Ga", 0.8324, 0.4992, 0.5234], ["Ga", 0.0012, 0.8344, 0.5226], ["Ga", 0.0002, 0.3335, 0.5228], ["N", 0.0, 0.5, 0.5097], ["N", 0.1667, 0.8333, 0.5097], ["N", 0.0, 0.0, 0.5097], ["N", 0.1667, 0.3333, 0.5097], ["N", 0.3333, 0.6667, 0.5097], ["N", 0.3333, 0.1667, 0.5097], ["N", 0.5, 0.5, 0.5097], ["N", 0.6667, 0.8333, 0.5097], ["N", 0.5, 0.0, 0.5097], ["N", 0.6667, 0.3333, 0.5097], ["N", 0.8333, 0.6667, 0.5097], ["N", 0.8333, 0.1667, 0.5097], ["Ga", 0.0, 0.5, 0.4695], ["Ga", 0.1667, 0.8333, 0.4695], ["Ga", 0.0, 0.0, 0.4695], ["Ga", 0.1667, 0.3333, 0.4695], ["Ga", 0.3333, 0.6667, 0.4695], ["Ga", 0.3333, 0.1667, 0.4695], ["Ga", 0.5, 0.5, 0.4695], ["Ga", 0.6667, 0.8333, 0.4695], ["Ga", 0.5, 0.0, 0.4695], ["Ga", 0.6667, 0.3333, 0.4695], ["Ga", 0.8333, 0.6667, 0.4695], ["Ga", 0.8333, 0.1667, 0.4695], ["N", 0.1667, 0.6667, 0.4564], ["N", 0.3333, 1.0, 0.4564], ["N", 0.1667, 0.1667, 0.4564], ["N", 0.3333, 0.5, 0.4564], ["N", 0.5, 0.8333, 0.4564], ["N", 0.5, 0.3333, 0.4564], ["N", 0.6667, 0.6667, 0.4564], ["N", 0.8333, 1.0, 0.4564], ["N", 0.6667, 0.1667, 0.4564], ["N", 0.8333, 0.5, 0.4564], ["N", 0.0, 0.8333, 0.4564], ["N", 1.0, 0.3333, 0.4564], ["Ga", 0.1667, 0.6667, 0.4162], ["Ga", 0.3333, 1.0, 0.4162], ["Ga", 0.1667, 0.1667, 0.4162], ["Ga", 0.3333, 0.5, 0.4162], ["Ga", 0.5, 0.8333, 0.4162], ["Ga", 0.5, 0.3333, 0.4162], ["Ga", 0.6667, 0.6667, 0.4162], ["Ga", 0.8333, 1.0, 0.4162], ["Ga", 0.6667, 0.1667, 0.4162], ["Ga", 0.8333, 0.5, 0.4162], ["Ga", 0.0, 0.8333, 0.4162], ["Ga", 1.0, 0.3333, 0.4162], ["N", 0.0, 0.5, 0.403], ["N", 0.1667, 0.8333, 0.403], ["N", 0.0, 0.0, 0.403], ["N", 0.1667, 0.3333, 0.403], ["N", 0.3333, 0.6667, 0.403], ["N", 0.3333, 0.1667, 0.403], ["N", 0.5, 0.5, 0.403], ["N", 0.6667, 0.8333, 0.403], ["N", 0.5, 0.0, 0.403], ["N", 0.6667, 0.3333, 0.403], ["N", 0.8333, 0.6667, 0.403], ["N", 0.8333, 0.1667, 0.403], ["Ga", 0.0, 0.5, 0.3629], ["Ga", 0.1667, 0.8333, 0.3629], ["Ga", 0.0, 0.0, 0.3629], ["Ga", 0.1667, 0.3333, 0.3629], ["Ga", 0.3333, 0.6667, 0.3629], ["Ga", 0.3333, 0.1667, 0.3629], ["Ga", 0.5, 0.5, 0.3629], ["Ga", 0.6667, 0.8333, 0.3629], ["Ga", 0.5, 0.0, 0.3629], ["Ga", 0.6667, 0.3333, 0.3629], ["Ga", 0.8333, 0.6667, 0.3629], ["Ga", 0.8333, 0.1667, 0.3629], ["N", 0.1667, 0.6667, 0.3497], ["N", 0.3333, 1.0, 0.3497], ["N", 0.1667, 0.1667, 0.3497], ["N", 0.3333, 0.5, 0.3497], ["N", 0.5, 0.8333, 0.3497], ["N", 0.5, 0.3333, 0.3497], ["N", 0.6667, 0.6667, 0.3497], ["N", 0.8333, 1.0, 0.3497], ["N", 0.6667, 0.1667, 0.3497], ["N", 0.8333, 0.5, 0.3497], ["N", 0.0, 0.8333, 0.3497], ["N", 1.0, 0.3333, 0.3497], ["H", 0.3333, 1.0, 0.3288], ["H", 0.1667, 0.1667, 0.3288], ["H", 0.3333, 0.5, 0.3288], ["H", 0.5, 0.8333, 0.3288], ["H", 0.6667, 0.6667, 0.3288], ["H", 0.6667, 0.1667, 0.3288], ["H", 0.8333, 0.5, 0.3288], ["H", 0.0, 0.8333, 0.3288], ["H", 1.0, 0.3333, 0.3288], ["Ga", 0.0041, 0.4972, 0.0008], ["Ga", 0.1648, 0.8228, 0.9995], ["Ga", 0.0057, 0.0014, 0.9989], ["Ga", 0.1638, 0.3275, 0.0002], ["Ga", 0.3372, 0.6627, 0.0004], ["Ga", 0.3386, 0.1602, 0.9986], ["Ga", 0.5024, 0.4953, 0.0012], ["Ga", 0.6629, 0.8261, 0.9989], ["Ga", 0.5, 0.996, 0.0047], ["Ga", 0.6676, 0.3298, 0.0035], ["Ga", 0.8345, 0.6671, 0.0021], ["Ga", 0.8254, 0.1624, 0.9976], ["N", 0.1712, 0.6624, 0.014], ["N", 0.3278, 0.9916, 0.0133], ["N", 0.1726, 0.1649, 0.0126], ["N", 0.3326, 0.4924, 0.0127], ["N", 0.5012, 0.8283, 0.0142], ["N", 0.4983, 0.3275, 0.0139], ["N", 0.6663, 0.6635, 0.014], ["N", 0.8333, 0.997, 0.0101], ["N", 0.669, 0.1639, 0.0158], ["N", 0.837, 0.5006, 0.013], ["N", 0.0034, 0.8348, 0.0128], ["N", 0.9949, 0.3251, 0.0124], ["Ga", 0.1679, 0.6668, 0.0536], ["Ga", 0.3316, 0.9991, 0.0534], ["Ga", 0.168, 0.1665, 0.0528], ["Ga", 0.333, 0.4988, 0.0532], ["Ga", 0.5003, 0.832, 0.0539], ["Ga", 0.4988, 0.332, 0.0537], ["Ga", 0.6664, 0.6667, 0.0537], ["Ga", 0.8332, 1.0, 0.052], ["Ga", 0.6681, 0.1665, 0.0547], ["Ga", 0.8344, 0.5004, 0.0536], ["Ga", 0.0015, 0.8347, 0.0532], ["Ga", 0.9986, 0.3315, 0.0529], ["N", 0.0, 0.5, 0.0665], ["N", 0.1667, 0.8333, 0.0665], ["N", 0.0, 0.0, 0.0665], ["N", 0.1667, 0.3333, 0.0665], ["N", 0.3333, 0.6667, 0.0665], ["N", 0.3333, 0.1667, 0.0665], ["N", 0.5, 0.5, 0.0665], ["N", 0.6667, 0.8333, 0.0665], ["N", 0.5, 0.0, 0.0665], ["N", 0.6667, 0.3333, 0.0665], ["N", 0.8333, 0.6667, 0.0665], ["N", 0.8333, 0.1667, 0.0665], ["Ga", 0.0, 0.5, 0.1067], ["Ga", 0.1667, 0.8333, 0.1067], ["Ga", 0.0, 0.0, 0.1067], ["Ga", 0.1667, 0.3333, 0.1067], ["Ga", 0.3333, 0.6667, 0.1067], ["Ga", 0.3333, 0.1667, 0.1067], ["Ga", 0.5, 0.5, 0.1067], ["Ga", 0.6667, 0.8333, 0.1067], ["Ga", 0.5, 0.0, 0.1067], ["Ga", 0.6667, 0.3333, 0.1067], ["Ga", 0.8333, 0.6667, 0.1067], ["Ga", 0.8333, 0.1667, 0.1067], ["N", 0.1667, 0.6667, 0.1198], ["N", 0.3333, 1.0, 0.1198], ["N", 0.1667, 0.1667, 0.1198], ["N", 0.3333, 0.5, 0.1198], ["N", 0.5, 0.8333, 0.1198], ["N", 0.5, 0.3333, 0.1198], ["N", 0.6667, 0.6667, 0.1198], ["N", 0.8333, 1.0, 0.1198], ["N", 0.6667, 0.1667, 0.1198], ["N", 0.8333, 0.5, 0.1198], ["N", 0.0, 0.8333, 0.1198], ["N", 1.0, 0.3333, 0.1198], ["Ga", 0.1667, 0.6667, 0.16], ["Ga", 0.3333, 1.0, 0.16], ["Ga", 0.1667, 0.1667, 0.16], ["Ga", 0.3333, 0.5, 0.16], ["Ga", 0.5, 0.8333, 0.16], ["Ga", 0.5, 0.3333, 0.16], ["Ga", 0.6667, 0.6667, 0.16], ["Ga", 0.8333, 1.0, 0.16], ["Ga", 0.6667, 0.1667, 0.16], ["Ga", 0.8333, 0.5, 0.16], ["Ga", 0.0, 0.8333, 0.16], ["Ga", 1.0, 0.3333, 0.16], ["N", 0.0, 0.5, 0.1732], ["N", 0.1667, 0.8333, 0.1732], ["N", 0.0, 0.0, 0.1732], ["N", 0.1667, 0.3333, 0.1732], ["N", 0.3333, 0.6667, 0.1732], ["N", 0.3333, 0.1667, 0.1732], ["N", 0.5, 0.5, 0.1732], ["N", 0.6667, 0.8333, 0.1732], ["N", 0.5, 0.0, 0.1732], ["N", 0.6667, 0.3333, 0.1732], ["N", 0.8333, 0.6667, 0.1732], ["N", 0.8333, 0.1667, 0.1732], ["Ga", 0.0, 0.5, 0.2133], ["Ga", 0.1667, 0.8333, 0.2133], ["Ga", 0.0, 0.0, 0.2133], ["Ga", 0.1667, 0.3333, 0.2133], ["Ga", 0.3333, 0.6667, 0.2133], ["Ga", 0.3333, 0.1667, 0.2133], ["Ga", 0.5, 0.5, 0.2133], ["Ga", 0.6667, 0.8333, 0.2133], ["Ga", 0.5, 0.0, 0.2133], ["Ga", 0.6667, 0.3333, 0.2133], ["Ga", 0.8333, 0.6667, 0.2133], ["Ga", 0.8333, 0.1667, 0.2133], ["N", 0.1667, 0.6667, 0.2265], ["N", 0.3333, 1.0, 0.2265], ["N", 0.1667, 0.1667, 0.2265], ["N", 0.3333, 0.5, 0.2265], ["N", 0.5, 0.8333, 0.2265], ["N", 0.5, 0.3333, 0.2265], ["N", 0.6667, 0.6667, 0.2265], ["N", 0.8333, 1.0, 0.2265], ["N", 0.6667, 0.1667, 0.2265], ["N", 0.8333, 0.5, 0.2265], ["N", 0.0, 0.8333, 0.2265], ["N", 1.0, 0.3333, 0.2265], ["H", 0.3333, 1.0, 0.2474], ["H", 0.1667, 0.1667, 0.2474], ["H", 0.3333, 0.5, 0.2474], ["H", 0.5, 0.8333, 0.2474], ["H", 0.6667, 0.6667, 0.2474], ["H", 0.6667, 0.1667, 0.2474], ["H", 0.8333, 0.5, 0.2474], ["H", 0.0, 0.8333, 0.2474], ["H", 1.0, 0.3333, 0.2474], ["O", 0.521, 0.8404, 0.6548], ["O", 0.9685, 0.0199, 0.723], ["O", 0.5867, 0.2437, 0.6099], ["O", 0.6757, 0.5645, 0.6905], ["O", 0.9116, 0.5666, 0.6985], ["P", 0.5101, 0.8368, 0.6241], ["O", 0.4912, 0.5957, 0.9265], ["O", 0.6856, 0.2726, 0.8676], ["O", 0.0462, 0.5117, 0.9642], ["O", 0.771, 0.9774, 0.7564], ["O", 0.5487, 0.2957, 0.6649], ["O", 0.5094, 0.9737, 0.6133], ["O", 0.0342, 0.514, 0.774], ["O", 0.1123, 0.69, 0.7318], ["O", 0.3152, 0.4754, 0.6588], ["O", 0.3387, 0.9847, 0.6506], ["Ta", 0.3784, 0.155, 0.923], ["Ta", 0.5155, 0.1436, 0.6427], ["O", 0.8621, 0.5546, 0.7486], ["O", 0.6457, 0.6735, 0.6494], ["O", 0.3697, 0.6504, 0.9638], ["O", 0.5619, 0.9043, 0.7186], ["O", 0.2317, 0.2143, 0.9262], ["P", 0.0632, 0.8963, 0.8972], ["O", 0.6893, 0.3112, 0.7087], ["Ta", 0.5665, 0.9348, 0.7554], ["O", 0.01, 0.1968, 0.7635], ["O", 0.2915, 0.6464, 0.7944], ["P", 0.9287, 0.0526, 0.7545], ["O", 0.4921, 0.366, 0.9184], ["P", 0.1055, 0.1782, 0.9442], ["O", 0.8829, 0.7855, 0.6721], ["O", 0.1665, 0.2154, 0.6503], ["O", 0.4937, 0.8272, 0.9243], ["O", 0.712, 0.5876, 0.9231], ["O", 0.1637, 0.8379, 0.6141], ["O", 0.3741, 0.8657, 0.7589], ["P", 0.6923, 0.6061, 0.627], ["O", 0.2877, 0.1499, 0.6144], ["O", 0.8749, 0.3396, 0.741], ["O", 0.1838, 0.6543, 0.9218], ["O", 0.7735, 0.1579, 0.9592], ["O", 0.8411, 0.3666, 0.6558], ["P", 0.6334, 0.1573, 0.9548], ["O", 0.4657, 0.8234, 0.8249], ["O", 0.3743, 0.7106, 0.6133], ["O", 0.5667, 0.1553, 0.9269], ["O", 0.4707, 0.5957, 0.8178], ["O", 0.6259, 0.1, 0.6623], ["Ta", 0.1948, 0.7146, 0.7708], ["O", 0.6101, 0.0374, 0.7956], ["O", 0.1342, 0.7727, 0.9625], ["P", 0.2001, 0.3728, 0.6426], ["O", 0.5998, 0.0211, 0.8842], ["P", 0.7039, 0.9742, 0.873], ["O", 0.682, 0.8382, 0.8805], ["O", 0.048, 0.0427, 0.961], ["O", 0.0526, 0.3589, 0.6497], ["O", 0.8432, 0.7115, 0.9651], ["O", 0.5609, 0.5116, 0.6103], ["O", 0.2001, 0.9796, 0.9139], ["P", 0.4958, 0.7307, 0.9442], ["O", 0.1264, 0.7547, 0.664], ["O", 0.6593, 0.2986, 0.9667], ["O", 0.9411, 0.7774, 0.726], ["O", 0.9372, 0.8205, 0.9203], ["O", 0.8123, 0.7166, 0.6096], ["O", 0.5376, 0.7733, 0.7785], ["O", 0.9362, 0.5985, 0.9323], ["O", 0.7683, 0.3693, 0.7861], ["P", 0.9307, 0.3588, 0.633], ["O", 0.0164, 0.0033, 0.8865], ["P", 0.1483, 0.0988, 0.6302], ["O", 0.8551, 0.2266, 0.6151], ["O", 0.3614, 0.1446, 0.9607], ["P", 0.5639, 0.1347, 0.8704], ["P", 0.7408, 0.2274, 0.7259], ["O", 0.7851, 0.1492, 0.7066], ["P", 0.0414, 0.9382, 0.7355], ["O", 0.9881, 0.152, 0.9225], ["P", 0.0061, 0.1409, 0.8898], ["P", 0.881, 0.438, 0.7666], ["P", 0.4428, 0.6931, 0.8033], ["P", 0.9635, 0.6478, 0.7252], ["O", 0.0563, 0.8003, 0.8764], ["O", 0.6297, 0.1365, 0.7463], ["O", 0.6316, 0.7855, 0.9619], ["Ta", 0.6773, 0.9722, 0.6824], ["O", 0.1174, 0.9749, 0.6489], ["O", 0.0251, 0.0588, 0.6112], ["O", 0.1336, 0.3016, 0.9623], ["O", 0.7037, 0.0042, 0.8405], ["O", 0.8302, 0.0212, 0.6644], ["O", 0.5189, 0.0211, 0.9679], ["P", 0.0954, 0.6394, 0.9449], ["P", 0.5707, 0.9812, 0.8237], ["O", 0.7485, 0.5199, 0.6405], ["O", 0.4327, 0.1191, 0.8847], ["P", 0.5536, 0.503, 0.934], ["O", 0.1305, 0.8005, 0.7897], ["O", 0.1147, 0.261, 0.8758], ["Ta", 0.7334, 0.4378, 0.678], ["O", 0.8537, 0.101, 0.8808], ["O", 0.505, 0.0535, 0.8411], ["O", 0.1881, 0.9873, 0.7306], ["O", 0.9851, 0.9474, 0.7654], ["O", 0.5487, 0.4818, 0.9647], ["P", 0.8602, 0.6804, 0.9359], ["O", 0.2091, 0.378, 0.6112], ["P", 0.1823, 0.8713, 0.6452], ["O", 0.6391, 0.8431, 0.6107], ["O", 0.6693, 0.7889, 0.694], ["O", 0.9935, 0.4888, 0.6145], ["P", 0.7343, 0.7184, 0.6784]]}, "structure_after_r2scan": {"lattice_angstrom": [[9.567, 5.524, 0.0], [-9.567, 5.524, 0.0], [0.0, 0.0, 48.694]], "sites_fractional": [["Ga", 0.9972, 0.4977, 0.5773], ["Ga", 0.1677, 0.8334, 0.5768], ["Ga", 0.9999, 0.0023, 0.5745], ["Ga", 0.17, 0.3361, 0.5747], ["Ga", 0.336, 0.6691, 0.5759], ["Ga", 0.3299, 0.1654, 0.5769], ["Ga", 0.505, 0.5027, 0.5747], ["Ga", 0.6644, 0.834, 0.5742], ["Ga", 0.503, 0.0008, 0.5761], ["Ga", 0.6539, 0.3211, 0.5778], ["Ga", 0.8319, 0.6697, 0.5745], ["Ga", 0.8365, 0.172, 0.5775], ["N", 0.1644, 0.6644, 0.5642], ["N", 0.3346, 0.001, 0.564], ["N", 0.1676, 0.1687, 0.5621], ["N", 0.3377, 0.5036, 0.5629], ["N", 0.4981, 0.8347, 0.5612], ["N", 0.4947, 0.3302, 0.5629], ["N", 0.6669, 0.6703, 0.561], ["N", 0.8333, 0.0038, 0.5637], ["N", 0.6698, 0.1651, 0.5628], ["N", 0.8264, 0.4951, 0.5652], ["N", 0.0022, 0.8351, 0.5631], ["N", 0.0021, 0.3352, 0.563], ["Ga", 0.1664, 0.6662, 0.5235], ["Ga", 0.3339, 0.0004, 0.5235], ["Ga", 0.1677, 0.1674, 0.5225], ["Ga", 0.3344, 0.501, 0.5228], ["Ga", 0.4995, 0.8337, 0.5222], ["Ga", 0.4991, 0.3324, 0.523], ["Ga", 0.6663, 0.6672, 0.5219], ["Ga", 0.8331, 0.0012, 0.5231], ["Ga", 0.6672, 0.1662, 0.5231], ["Ga", 0.8317, 0.4983, 0.5238], ["Ga", 0.0007, 0.8337, 0.5228], ["Ga", 0.9999, 0.3333, 0.523], ["N", 0.0, 0.5, 0.5097], ["N", 0.1667, 0.8333, 0.5097], ["N", 0.0, 0.0, 0.5097], ["N", 0.1667, 0.3333, 0.5097], ["N", 0.3333, 0.6667, 0.5097], ["N", 0.3333, 0.1667, 0.5097], ["N", 0.5, 0.5, 0.5097], ["N", 0.6667, 0.8333, 0.5097], ["N", 0.5, 0.0, 0.5097], ["N", 0.6667, 0.3333, 0.5097], ["N", 0.8333, 0.6667, 0.5097], ["N", 0.8333, 0.1667, 0.5097], ["Ga", 0.0, 0.5, 0.4695], ["Ga", 0.1667, 0.8333, 0.4695], ["Ga", 0.0, 0.0, 0.4695], ["Ga", 0.1667, 0.3333, 0.4695], ["Ga", 0.3333, 0.6667, 0.4695], ["Ga", 0.3333, 0.1667, 0.4695], ["Ga", 0.5, 0.5, 0.4695], ["Ga", 0.6667, 0.8333, 0.4695], ["Ga", 0.5, 0.0, 0.4695], ["Ga", 0.6667, 0.3333, 0.4695], ["Ga", 0.8333, 0.6667, 0.4695], ["Ga", 0.8333, 0.1667, 0.4695], ["N", 0.1667, 0.6667, 0.4564], ["N", 0.3333, 1.0, 0.4564], ["N", 0.1667, 0.1667, 0.4564], ["N", 0.3333, 0.5, 0.4564], ["N", 0.5, 0.8333, 0.4564], ["N", 0.5, 0.3333, 0.4564], ["N", 0.6667, 0.6667, 0.4564], ["N", 0.8333, 1.0, 0.4564], ["N", 0.6667, 0.1667, 0.4564], ["N", 0.8333, 0.5, 0.4564], ["N", 0.0, 0.8333, 0.4564], ["N", 1.0, 0.3333, 0.4564], ["Ga", 0.1667, 0.6667, 0.4162], ["Ga", 0.3333, 1.0, 0.4162], ["Ga", 0.1667, 0.1667, 0.4162], ["Ga", 0.3333, 0.5, 0.4162], ["Ga", 0.5, 0.8333, 0.4162], ["Ga", 0.5, 0.3333, 0.4162], ["Ga", 0.6667, 0.6667, 0.4162], ["Ga", 0.8333, 1.0, 0.4162], ["Ga", 0.6667, 0.1667, 0.4162], ["Ga", 0.8333, 0.5, 0.4162], ["Ga", 0.0, 0.8333, 0.4162], ["Ga", 1.0, 0.3333, 0.4162], ["N", 0.0, 0.5, 0.403], ["N", 0.1667, 0.8333, 0.403], ["N", 0.0, 0.0, 0.403], ["N", 0.1667, 0.3333, 0.403], ["N", 0.3333, 0.6667, 0.403], ["N", 0.3333, 0.1667, 0.403], ["N", 0.5, 0.5, 0.403], ["N", 0.6667, 0.8333, 0.403], ["N", 0.5, 0.0, 0.403], ["N", 0.6667, 0.3333, 0.403], ["N", 0.8333, 0.6667, 0.403], ["N", 0.8333, 0.1667, 0.403], ["Ga", 0.0, 0.5, 0.3629], ["Ga", 0.1667, 0.8333, 0.3629], ["Ga", 0.0, 0.0, 0.3629], ["Ga", 0.1667, 0.3333, 0.3629], ["Ga", 0.3333, 0.6667, 0.3629], ["Ga", 0.3333, 0.1667, 0.3629], ["Ga", 0.5, 0.5, 0.3629], ["Ga", 0.6667, 0.8333, 0.3629], ["Ga", 0.5, 0.0, 0.3629], ["Ga", 0.6667, 0.3333, 0.3629], ["Ga", 0.8333, 0.6667, 0.3629], ["Ga", 0.8333, 0.1667, 0.3629], ["N", 0.1667, 0.6667, 0.3497], ["N", 0.3333, 1.0, 0.3497], ["N", 0.1667, 0.1667, 0.3497], ["N", 0.3333, 0.5, 0.3497], ["N", 0.5, 0.8333, 0.3497], ["N", 0.5, 0.3333, 0.3497], ["N", 0.6667, 0.6667, 0.3497], ["N", 0.8333, 1.0, 0.3497], ["N", 0.6667, 0.1667, 0.3497], ["N", 0.8333, 0.5, 0.3497], ["N", 0.0, 0.8333, 0.3497], ["N", 1.0, 0.3333, 0.3497], ["H", 0.3333, 1.0, 0.3288], ["H", 0.1667, 0.1667, 0.3288], ["H", 0.3333, 0.5, 0.3288], ["H", 0.5, 0.8333, 0.3288], ["H", 0.6667, 0.6667, 0.3288], ["H", 0.6667, 0.1667, 0.3288], ["H", 0.8333, 0.5, 0.3288], ["H", 0.0, 0.8333, 0.3288], ["H", 1.0, 0.3333, 0.3288], ["Ga", 0.0024, 0.5011, 0.0003], ["Ga", 0.1643, 0.8264, 0.9993], ["Ga", 0.0053, 0.0059, 0.9981], ["Ga", 0.1635, 0.3316, 0.0002], ["Ga", 0.3365, 0.6667, 0.0005], ["Ga", 0.3382, 0.1635, 0.9984], ["Ga", 0.5028, 0.4991, 0.0011], ["Ga", 0.6616, 0.8296, 0.9983], ["Ga", 0.5, 0.9999, 0.0043], ["Ga", 0.6677, 0.3345, 0.0037], ["Ga", 0.8345, 0.6729, 0.0013], ["Ga", 0.8247, 0.1667, 0.9973], ["N", 0.17, 0.6651, 0.0139], ["N", 0.3277, 0.9948, 0.0132], ["N", 0.1722, 0.1684, 0.0125], ["N", 0.3332, 0.4964, 0.0126], ["N", 0.501, 0.8324, 0.0142], ["N", 0.4979, 0.3311, 0.0139], ["N", 0.6663, 0.6679, 0.0137], ["N", 0.8326, 0.0005, 0.0099], ["N", 0.6689, 0.1678, 0.0159], ["N", 0.8368, 0.5063, 0.013], ["N", 0.0037, 0.8395, 0.0127], ["N", 0.9945, 0.3296, 0.0123], ["Ga", 0.1676, 0.667, 0.0534], ["Ga", 0.3315, 0.9994, 0.0532], ["Ga", 0.1679, 0.1668, 0.0527], ["Ga", 0.3331, 0.4992, 0.0531], ["Ga", 0.5004, 0.8326, 0.0537], ["Ga", 0.4985, 0.3324, 0.0536], ["Ga", 0.6666, 0.6673, 0.0535], ["Ga", 0.8331, 0.0004, 0.0517], ["Ga", 0.6681, 0.1668, 0.0546], ["Ga", 0.8345, 0.5016, 0.0534], ["Ga", 0.0014, 0.8353, 0.0529], ["Ga", 0.9984, 0.3322, 0.0527], ["N", 0.0, 0.5, 0.0665], ["N", 0.1667, 0.8333, 0.0665], ["N", 0.0, 0.0, 0.0665], ["N", 0.1667, 0.3333, 0.0665], ["N", 0.3333, 0.6667, 0.0665], ["N", 0.3333, 0.1667, 0.0665], ["N", 0.5, 0.5, 0.0665], ["N", 0.6667, 0.8333, 0.0665], ["N", 0.5, 0.0, 0.0665], ["N", 0.6667, 0.3333, 0.0665], ["N", 0.8333, 0.6667, 0.0665], ["N", 0.8333, 0.1667, 0.0665], ["Ga", 0.0, 0.5, 0.1067], ["Ga", 0.1667, 0.8333, 0.1067], ["Ga", 0.0, 0.0, 0.1067], ["Ga", 0.1667, 0.3333, 0.1067], ["Ga", 0.3333, 0.6667, 0.1067], ["Ga", 0.3333, 0.1667, 0.1067], ["Ga", 0.5, 0.5, 0.1067], ["Ga", 0.6667, 0.8333, 0.1067], ["Ga", 0.5, 0.0, 0.1067], ["Ga", 0.6667, 0.3333, 0.1067], ["Ga", 0.8333, 0.6667, 0.1067], ["Ga", 0.8333, 0.1667, 0.1067], ["N", 0.1667, 0.6667, 0.1198], ["N", 0.3333, 1.0, 0.1198], ["N", 0.1667, 0.1667, 0.1198], ["N", 0.3333, 0.5, 0.1198], ["N", 0.5, 0.8333, 0.1198], ["N", 0.5, 0.3333, 0.1198], ["N", 0.6667, 0.6667, 0.1198], ["N", 0.8333, 1.0, 0.1198], ["N", 0.6667, 0.1667, 0.1198], ["N", 0.8333, 0.5, 0.1198], ["N", 0.0, 0.8333, 0.1198], ["N", 1.0, 0.3333, 0.1198], ["Ga", 0.1667, 0.6667, 0.16], ["Ga", 0.3333, 1.0, 0.16], ["Ga", 0.1667, 0.1667, 0.16], ["Ga", 0.3333, 0.5, 0.16], ["Ga", 0.5, 0.8333, 0.16], ["Ga", 0.5, 0.3333, 0.16], ["Ga", 0.6667, 0.6667, 0.16], ["Ga", 0.8333, 1.0, 0.16], ["Ga", 0.6667, 0.1667, 0.16], ["Ga", 0.8333, 0.5, 0.16], ["Ga", 0.0, 0.8333, 0.16], ["Ga", 1.0, 0.3333, 0.16], ["N", 0.0, 0.5, 0.1732], ["N", 0.1667, 0.8333, 0.1732], ["N", 0.0, 0.0, 0.1732], ["N", 0.1667, 0.3333, 0.1732], ["N", 0.3333, 0.6667, 0.1732], ["N", 0.3333, 0.1667, 0.1732], ["N", 0.5, 0.5, 0.1732], ["N", 0.6667, 0.8333, 0.1732], ["N", 0.5, 0.0, 0.1732], ["N", 0.6667, 0.3333, 0.1732], ["N", 0.8333, 0.6667, 0.1732], ["N", 0.8333, 0.1667, 0.1732], ["Ga", 0.0, 0.5, 0.2133], ["Ga", 0.1667, 0.8333, 0.2133], ["Ga", 0.0, 0.0, 0.2133], ["Ga", 0.1667, 0.3333, 0.2133], ["Ga", 0.3333, 0.6667, 0.2133], ["Ga", 0.3333, 0.1667, 0.2133], ["Ga", 0.5, 0.5, 0.2133], ["Ga", 0.6667, 0.8333, 0.2133], ["Ga", 0.5, 0.0, 0.2133], ["Ga", 0.6667, 0.3333, 0.2133], ["Ga", 0.8333, 0.6667, 0.2133], ["Ga", 0.8333, 0.1667, 0.2133], ["N", 0.1667, 0.6667, 0.2265], ["N", 0.3333, 1.0, 0.2265], ["N", 0.1667, 0.1667, 0.2265], ["N", 0.3333, 0.5, 0.2265], ["N", 0.5, 0.8333, 0.2265], ["N", 0.5, 0.3333, 0.2265], ["N", 0.6667, 0.6667, 0.2265], ["N", 0.8333, 1.0, 0.2265], ["N", 0.6667, 0.1667, 0.2265], ["N", 0.8333, 0.5, 0.2265], ["N", 0.0, 0.8333, 0.2265], ["N", 1.0, 0.3333, 0.2265], ["H", 0.3333, 1.0, 0.2474], ["H", 0.1667, 0.1667, 0.2474], ["H", 0.3333, 0.5, 0.2474], ["H", 0.5, 0.8333, 0.2474], ["H", 0.6667, 0.6667, 0.2474], ["H", 0.6667, 0.1667, 0.2474], ["H", 0.8333, 0.5, 0.2474], ["H", 0.0, 0.8333, 0.2474], ["H", 1.0, 0.3333, 0.2474], ["O", 0.5099, 0.8221, 0.6553], ["O", 0.9391, 0.9885, 0.7247], ["O", 0.5713, 0.224, 0.6097], ["O", 0.6562, 0.5403, 0.6909], ["O", 0.8928, 0.5452, 0.7015], ["P", 0.5038, 0.8228, 0.6246], ["O", 0.4784, 0.5992, 0.9269], ["O", 0.6743, 0.2892, 0.8645], ["O", 0.0273, 0.5165, 0.9633], ["O", 0.7574, 0.9602, 0.7609], ["O", 0.5384, 0.277, 0.6653], ["O", 0.4986, 0.958, 0.6141], ["O", 0.0248, 0.4865, 0.7756], ["O", 0.0935, 0.6678, 0.7345], ["O", 0.3057, 0.4596, 0.6591], ["O", 0.3277, 0.9691, 0.6523], ["Ta", 0.379, 0.1676, 0.9227], ["Ta", 0.5063, 0.125, 0.6436], ["O", 0.8449, 0.5241, 0.7521], ["O", 0.6439, 0.6637, 0.6499], ["O", 0.3601, 0.6594, 0.9637], ["O", 0.5543, 0.8829, 0.7214], ["O", 0.2357, 0.2314, 0.9272], ["P", 0.0634, 0.9154, 0.8963], ["O", 0.6772, 0.2888, 0.7094], ["Ta", 0.5519, 0.9146, 0.7581], ["O", 0.9988, 0.1796, 0.7635], ["O", 0.2789, 0.6311, 0.7989], ["P", 0.9137, 0.0331, 0.7564], ["O", 0.4959, 0.3788, 0.9185], ["P", 0.1046, 0.1909, 0.9438], ["O", 0.8712, 0.7652, 0.6765], ["O", 0.1546, 0.1979, 0.651], ["O", 0.4837, 0.8337, 0.924], ["O", 0.7084, 0.6108, 0.9228], ["O", 0.1643, 0.829, 0.614], ["O", 0.3584, 0.8399, 0.7606], ["P", 0.6894, 0.594, 0.6279], ["O", 0.2765, 0.1337, 0.6149], ["O", 0.8602, 0.3138, 0.7426], ["O", 0.1726, 0.6545, 0.9214], ["O", 0.7725, 0.1646, 0.9593], ["O", 0.8309, 0.3497, 0.6564], ["P", 0.6331, 0.1659, 0.9548], ["O", 0.4545, 0.8163, 0.8286], ["O", 0.3712, 0.6951, 0.6132], ["O", 0.5675, 0.1672, 0.9272], ["O", 0.4613, 0.5885, 0.8234], ["O", 0.6153, 0.0805, 0.6634], ["Ta", 0.18, 0.6896, 0.7734], ["O", 0.5901, 0.0233, 0.797], ["O", 0.1314, 0.7791, 0.9624], ["P", 0.1901, 0.3562, 0.6432], ["O", 0.6175, 0.0527, 0.8853], ["P", 0.7171, 0.0008, 0.874], ["O", 0.705, 0.8748, 0.8856], ["O", 0.0455, 0.0548, 0.9605], ["O", 0.0427, 0.3429, 0.6502], ["O", 0.8449, 0.7314, 0.9649], ["O", 0.5588, 0.5031, 0.6106], ["O", 0.1975, 0.9949, 0.914], ["P", 0.4858, 0.7371, 0.9437], ["O", 0.1119, 0.7327, 0.6628], ["O", 0.6612, 0.3072, 0.9671], ["O", 0.9129, 0.7463, 0.7309], ["O", 0.9344, 0.8417, 0.9195], ["O", 0.8109, 0.704, 0.6107], ["O", 0.5247, 0.7585, 0.7827], ["O", 0.9316, 0.6177, 0.9312], ["O", 0.7633, 0.3382, 0.7896], ["P", 0.9222, 0.3459, 0.6336], ["O", 0.0248, 0.0269, 0.8849], ["P", 0.1371, 0.0821, 0.6307], ["O", 0.8465, 0.2147, 0.6154], ["O", 0.3615, 0.1519, 0.9607], ["P", 0.5626, 0.1485, 0.8698], ["P", 0.7261, 0.2043, 0.7271], ["O", 0.7713, 0.1256, 0.7082], ["P", 0.0171, 0.9112, 0.7368], ["O", 0.9902, 0.1664, 0.9216], ["P", 0.0173, 0.1661, 0.8887], ["P", 0.8702, 0.4091, 0.7691], ["P", 0.4308, 0.6817, 0.8079], ["P", 0.9432, 0.6221, 0.7288], ["O", 0.055, 0.8158, 0.8763], ["O", 0.6125, 0.1155, 0.7473], ["O", 0.6217, 0.7909, 0.9615], ["Ta", 0.6627, 0.9489, 0.6842], ["O", 0.1048, 0.956, 0.649], ["O", 0.0145, 0.0433, 0.6116], ["O", 0.1294, 0.3116, 0.9626], ["O", 0.6967, 0.0047, 0.8415], ["O", 0.8142, 0.9937, 0.6663], ["O", 0.519, 0.029, 0.9678], ["P", 0.0853, 0.6456, 0.9442], ["P", 0.5576, 0.9733, 0.8256], ["O", 0.7408, 0.5046, 0.6416], ["O", 0.4316, 0.1286, 0.8854], ["P", 0.5516, 0.5157, 0.9338], ["O", 0.1127, 0.7754, 0.7913], ["O", 0.1336, 0.2907, 0.8776], ["Ta", 0.7218, 0.4188, 0.6793], ["O", 0.8713, 0.1333, 0.8769], ["O", 0.4955, 0.0497, 0.8429], ["O", 0.1603, 0.9572, 0.7292], ["O", 0.9757, 0.9332, 0.7672], ["O", 0.5521, 0.4946, 0.9645], ["P", 0.8585, 0.7025, 0.9352], ["O", 0.1982, 0.3599, 0.6117], ["P", 0.1734, 0.855, 0.6454], ["O", 0.6358, 0.8348, 0.6113], ["O", 0.648, 0.7621, 0.6952], ["O", 0.9855, 0.4764, 0.6152], ["P", 0.7205, 0.6976, 0.6802]]}, "definitions": "The barrier for holes is the channel's valence edge less the insulator's, and that for electrons is the insulator's conduction edge less the channel's. By our own rule, the glass's valence edge passes over one filled level for every 20 anions, which in oxides usually puts it 0.2 to 0.7 eV under the highest, and with nitrogen can put it further. Its conduction edge passes over up to as many empty levels that are spread over fewer than ten atoms.", "run_times": ["r²SCAN and HSE06 on the channel's crystal (4 atoms): 11 s on 16 vCPUs (Intel Xeon).", "melt, quench and vibrations of the glass with PET-MAD, 6 runs (105 atoms): 1,913 to 1,965 s each on 4 vCPUs (AMD EPYC).", "r²SCAN relaxation of the glass in the DFT code, 6 runs (105 atoms): 298 to 914 s each on 16 vCPUs (AMD EPYC, Intel Xeon).", "levels of the glass in the DFT code, once with HSE06 and twice with dielectric-dependent PBE0, 6 runs (105 atoms): 235 to 437 s each on 16 vCPUs (AMD EPYC, Intel Xeon).", "melt and quench of the insulator on the channel with PET-MAD, 10 runs (282 atoms): 1,233 to 5,911 s each on 16 vCPUs (AMD EPYC).", "r²SCAN relaxation of the stack in the DFT code, 10 runs (372 atoms): 541 to 1,121 s each on 16 vCPUs (AMD EPYC, Intel Xeon)."]}